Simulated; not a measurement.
{"formula": "Rb2Mg5Pb3", "space_group": "I4/mmm", "property": "relaxed structure and formation energy", "method": {"name": "r²SCAN", "program": "our DFT code", "known_error": "On alloys and other crystals with few anions or none in our tests, it missed measured formation enthalpies by 0.05 eV per atom and volumes by 1.5% on average. Its competing phases and elements may have used any of our builds. Put on one zero, their energies agreed within 0.13 meV per atom in nine of ten, but about one magnetic run in fifty ended in another state."}, "notes": ["A learned potential took the relaxation's first steps, and DFT finished it. No distortion of lower symmetry was looked for, except any that an order of spins or orbitals brings, so the crystal may be unstable against one.", "The hull is built from a list of measured and predicted phases of these elements, in the same method. Most of those were relaxed by a learned potential and then loosely by DFT, which in a few left the potential's cell as it was.", "Without spin–orbit coupling, which lowers free atoms of Tl, Pb, Bi and Po, the cohesive energy is too high.", "The states at the Fermi level are averaged over about 0.1 eV.", "A label such as Mg1 counts that element's sites, in the structure's order.", "The formation energy is relative to bcc Rb, hcp Mg and fcc Pb.", "Our list of phases has no other structure of this formula, so none was compared."], "values": {"formation_energy_eV_per_atom": -0.228, "energy_above_hull_meV_per_atom": 0, "cohesive_energy_eV_per_atom": 2.08, "band_gap_eV": 0.0, "states_at_fermi_level_per_eV_per_atom": 0.38, "unenhanced_sommerfeld_coefficient_mJ_per_K2_per_mol_of_atoms": 0.9, "density_g_per_cm3": 4.86, "volume_Å3_per_atom": 31.23, "magnetic_order": "none", "formation_energy_with_spin_orbit_eV_per_atom": -0.248, "band_gap_with_spin_orbit_eV": 0.0, "states_at_fermi_level_with_spin_orbit_per_eV_per_atom": 0.23, "dimensions_of_bonding": 3, "is_polar": false, "nearest_neighbours_Å": {"Mg–Pb": 2.95, "Mg–Mg": 3.13, "Rb–Pb": 3.87}, "neighbours": {"Rb": "5 Pb (4 at 3.87 and 1 at 3.99 Å), 4 Mg at 3.88 Å and 4 Rb at 4.41 Å [1 more Pb at 4.77 Å]", "Mg1": "8 Mg at 3.13 Å and 6 Pb (2 at 3.33 and 4 at 3.59 Å)", "Mg2": "4 Pb (2 at 2.95 and 2 at 3.13 Å), 7 Mg (2 at 3.13, 4 at 3.59 and 1 at 3.67 Å) and 2 Rb at 3.88 Å", "Pb1": "12 Mg (8 at 3.13 and 4 at 3.59 Å) [distorted cuboctahedron]", "Pb2": "5 Mg (4 at 2.95 and 1 at 3.33 Å) and 5 Rb (4 at 3.87 and 1 at 3.99 Å)"}, "lowest_mixture_of_other_formulas": [{"formula": "RbMg2Pb", "space_group": "Cmcm", "share_of_atoms": 0.55, "formation_energy_eV_per_atom": -0.202, "structure_is_from": "OQMD"}, {"formula": "Rb3Mg18Pb11", "space_group": "P6_3/m", "share_of_atoms": 0.4, "formation_energy_eV_per_atom": -0.206, "structure_is_by_analogy": true}, {"formula": "RbPb", "space_group": "I4_1/acd", "share_of_atoms": 0.05, "formation_energy_eV_per_atom": -0.366, "structure_is_from": "the Materials Project"}], "energy_above_that_mixture_meV_per_atom": -16}, "structure": {"cell": {"a": 5.083, "c": 24.177}, "sites": [["Rb", "4e", 0, 0, 0.3027], ["Mg", "2a", 0, 0, 0], ["Mg", "8g", 0, 0.5, 0.0759], ["Pb", "2b", 0, 0, 0.5], ["Pb", "4e", 0, 0, 0.1378]], "relaxed_in": "r²SCAN", "before_relaxation": {"source": "a calculated one, made by putting other elements into a structure from the Materials Project or the Crystallography Open Database and relaxing it with the learned potential PET-OMat", "space_group": "I4/mmm", "cell": {"a": 5.244, "c": 23.741}, "sites": [["Rb", "4e", 0, 0, 0.307], ["Mg", "2a", 0, 0, 0], ["Mg", "8g", 0, 0.5, 0.0722], ["Pb", "2b", 0, 0, 0.5], ["Pb", "4e", 0, 0, 0.1353]]}}, "notes_on_the_results": {"notes": ["The values with spin–orbit coupling rest on a further run, with no atom moved. All the others leave it out. In our tests on six compounds, our DFT code and VASP differed by 0.01 eV per atom on average in the coupling's effect on the formation energy. The coupling's change in the states at the Fermi level is only rough, above all near a band's edge, since its tetrahedra aren't corrected for the bands' curvature. The states vary steeply with energy near the Fermi level, so their average can be far from the density at that level itself.", "The relaxed crystal is itself among the listed phases, one from OQMD.", "No moments survive from a start with parallel spins."]}, "run_times": {"relaxation_and_ground_state": ["The learned potential PET-MAD, first guess at the structure, which DFT may not use (10 atoms): 19 s on 4 vCPUs (AMD EPYC).", "Our DFT code, r²SCAN single point, 4 runs (10 atoms): from 7 s (100 k-points, light settings) to 28 s (36 k-points, spin-polarised) on 4 vCPUs (Intel Xeon), summing to 62 s.", "Our DFT code, r²SCAN relaxation (10 atoms, 147 k-points, 6 steps): 10 s on 16 vCPUs (Intel Xeon).", "Our DFT code, r²SCAN single point with band energies (10 atoms, 144 k-points, bands at 92 k-points): 13 s on 16 vCPUs (Intel Xeon).", "Our DFT code, r²SCAN single point with density of states (10 atoms, 64 k-points, 512-point k-mesh for the density of states): 12 s on 4 vCPUs (Intel Xeon).", "Our DFT code, r²SCAN+SOC single point with density of states (10 atoms, 64 k-points, 512-point k-mesh for the density of states): 18 s on 16 vCPUs (Intel Xeon).", "Together these used 17 vCPU-minutes."]}}